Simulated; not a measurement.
{"formula": "W2Fe3Ga2", "space_group": "R3m", "property": "relaxed structure and formation energy", "method": {"name": "r²SCAN", "program": "our DFT code", "known_error": "On alloys and other crystals with few anions or none in our tests, it missed measured formation enthalpies by 0.05 eV per atom and volumes by 1.5% on average. Its competing phases and elements may have used any of our builds. Put on one zero, their energies agreed within 0.13 meV per atom in nine of ten, but about one magnetic run in fifty ended in another state."}, "notes": ["A learned potential took the relaxation's first steps, and DFT finished it. No distortion of lower symmetry was looked for, except any that an order of spins or orbitals brings, so the crystal may be unstable against one.", "The values with spin–orbit coupling rest on a further run, with no atom moved. All the others leave it out. In our tests on six compounds, our DFT code and VASP differed by 0.01 eV per atom on average in the coupling's effect on the formation energy.", "The hull is built from a list of measured and predicted phases of these elements, in the same method. Most of those were relaxed by a learned potential and then loosely by DFT, which in a few left the potential's cell as it was.", "In our tests the cohesive energies of 22 transition metals missed by 0.4 eV per atom on average, and a compound carries its elements' errors in proportion.", "A label such as W1 counts that element's sites, in the structure's order.", "The formation energy is relative to bcc W, ferromagnetic bcc Fe and α-Ga.", "Our list of phases has no other structure of this formula, so none was compared.", "r²SCAN puts the magnetic metals Cr, Fe and Co too low in energy beside many of their compounds, so one that has been made can seem unstable, most of all where that element is among its competing phases. In our tests, the formation energies of CoSb, Co₂P, Zr₂Co, HfCo₂, FeGe, FeSi and Cr₃Si lay about 0.1 to 0.2 eV per atom above measured ones, but those of Pt's alloys with Cr or Fe (CrPt₃, FePt, FePt₃ and Fe₃Pt) lay about as far below.", "In an intermetallic compound, boride, carbide or silicide of a transition metal, the gap in r²SCAN can be too wide as well as too narrow."], "caution": "Some of these results are doubtful; see the notes after them.", "values": {"formation_energy_eV_per_atom": 0.153, "energy_above_hull_meV_per_atom": 241, "cohesive_energy_eV_per_atom": 4.93, "band_gap_eV": 0.33, "gap_is_direct": false, "least_direct_gap_eV": 0.69, "density_g_per_cm3": 12.08, "volume_Å3_per_atom": 13.25, "magnetic_order": "none", "formation_energy_with_spin_orbit_eV_per_atom": 0.164, "band_gap_with_spin_orbit_eV": 0.26, "least_direct_gap_with_spin_orbit_eV": 0.54, "dimensions_of_bonding": 3, "is_polar": true, "nearest_neighbours_Å": {"Fe–Ga": 2.42, "W–Fe": 2.42}, "neighbours": {"W1": "5 Fe (1 at 2.42 and 4 at 2.52 Å) and 6 Ga (3 at 2.77 and 3 at 2.82 Å)", "W2": "7 Fe (3 at 2.44, 1 at 2.49 and 3 at 2.51 Å) and 6 Ga (3 at 2.85 and 3 at 2.98 Å)", "Fe1": "4 W (1 at 2.42 and 3 at 2.44 Å), 4 Ga (3 at 2.52 and 1 at 2.55 Å) and 3 Fe at 2.83 Å", "Fe2": "4 Ga at 2.42 Å, 4 W (1 at 2.49 and 3 at 2.52 Å) and 3 Fe at 2.82 Å", "Fe3": "4 W (3 at 2.51 and 1 at 2.52 Å), 4 Ga (3 at 2.52 and 1 at 2.53 Å) and 6 Fe (3 at 2.82 and 3 at 2.83 Å)", "Ga1": "7 Fe (3 at 2.42, 3 at 2.52 and 1 at 2.55 Å) and 6 W (3 at 2.82 and 3 at 2.98 Å)", "Ga2": "5 Fe (1 at 2.42, 3 at 2.52 and 1 at 2.53 Å) and 6 W (3 at 2.77 and 3 at 2.85 Å)"}, "shortest_distances_of_other_pairs_Å": {"Ga–Ga": 3.84, "W–W": 3.89}, "lowest_mixture_of_other_formulas": [{"formula": "Fe3Ga", "space_group": "Pm-3m", "share_of_atoms": 0.571, "formation_energy_eV_per_atom": -0.126, "structure_is_from": "the Materials Project"}, {"formula": "W", "share_of_atoms": 0.25}, {"formula": "WGa4", "space_group": "Im-3m", "share_of_atoms": 0.179, "formation_energy_eV_per_atom": -0.091, "structure_is_by_analogy": true}], "energy_above_that_mixture_meV_per_atom": 241}, "structure": {"cell": {"a": 4.048, "c": 19.607}, "sites": [["W", "3a", 0, 0, 0], ["W", "3a", 0, 0, 0.4919], ["Fe", "3a", 0, 0, 0.1234], ["Fe", "3a", 0, 0, 0.6189], ["Fe", "3a", 0, 0, 0.8713], ["Ga", "3a", 0, 0, 0.2532], ["Ga", "3a", 0, 0, 0.7422]], "relaxed_in": "r²SCAN", "before_relaxation": {"source": "a calculated one from the Open Quantum Materials Database", "space_group": "R3m", "cell": {"a": 4.078, "c": 19.754}, "sites": [["W", "3a", 0, 0, 0], ["W", "3a", 0, 0, 0.4916], ["Fe", "3a", 0, 0, 0.1233], ["Fe", "3a", 0, 0, 0.6189], ["Fe", "3a", 0, 0, 0.8714], ["Ga", "3a", 0, 0, 0.2528], ["Ga", "3a", 0, 0, 0.7421]]}}, "notes_on_the_results": {"notes": ["With a gap as narrow as this crystal's, r²SCAN can put the wrong valley lowest, as it does in Ge.", "This is the lowest state found from six collinear starts. With the two compared states relaxed and with the full k-points, the best magnetic state is ferrimagnetic, with moments of up to 2.3 μB, and lies 53 meV per Fe higher.", "The band gap is indirect, from Γ to the zone-boundary point k = (0, 0.5, 1). The least direct gap lies at the zone-boundary point k = (0, 0.5, 1). Here k is in the reciprocal axes of the conventional cell."]}, "run_times": {"relaxation_and_ground_state": ["The learned potential PET-OMat, first guess at the structure, which DFT may not use (7 atoms): 8 s on 4 vCPUs (AMD EPYC).", "Our DFT code, r²SCAN single point, 4 runs (7 atoms, spin-polarised): from 57 s to 5.6 min (both of those: 500 k-points, light settings) on 4 vCPUs (Intel Xeon), summing to 13 min.", "Our DFT code, r²SCAN relaxation, 3 runs (7 atoms, spin-polarised, 7 steps): from 22 s to 54 s (both of those: 500 k-points) on 16 vCPUs (Intel Xeon), summing to 98 s.", "Our DFT code, r²SCAN single point, 8 runs (7 atoms): from 5 s (108 k-points) to 48 s (864 k-points, spin-polarised) on 4 vCPUs (Intel Xeon), summing to 2.5 min.", "Our DFT code, r²SCAN single point (14 atoms, 256 k-points, spin-polarised, light settings): 12 s on 16 vCPUs (Intel Xeon).", "Our DFT code, r²SCAN single point with band energies, 2 runs (7 atoms, 256 k-points): 10 s (bands at 33 k-points) and 20 s (bands at 150 k-points) on 4 vCPUs (Intel Xeon).", "Our DFT code, r²SCAN+SOC single point with band energies (7 atoms, 108 k-points, bands at 9 k-points): 14 s on 4 vCPUs (Intel Xeon).", "Together these used 96 vCPU-minutes."]}}